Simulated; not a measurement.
{"formula": "PuRuGaH2", "space_group": "Cmcm", "property": "plasma frequency and Fermi velocity", "method": {"name": "r²SCAN", "program": "The DFT code and BoltzTraP2 26.3.1", "known_error": "In our tests on 28 metals, its plasma frequencies missed the measured ones by 13% in the median and were mostly too high, most of all in the magnets Fe and FeSn, at 1.7 and 2.6 times the measured."}, "notes": ["BoltzTraP2 interpolated the bands from 980 irreducible k-points. The sums over the Fermi surface are at 300 K, without spin–orbit coupling. The plasma frequency is Drude's, unscreened. All electrons are taken to have one mean free path λ, which isn't calculated. Correlations that make electrons heavier are left out.", "In reality an actinide's 5f bands are much changed by spin–orbit coupling and by correlation, which are left out, so these figures are only a rough guide wherever those bands reach the Fermi level.", "These are the figures of the magnetic order that is given, and can change much with that order.", "The remaining notes are on the crystal's structure and ground state.", "A partly filled 5f shell has several states in r²SCAN, and a calculation can end in one that is up to 0.1 eV per atom above the lowest, with another gap and another ranking of the magnetic orders. In our tests, r²SCAN's volumes for metals with moments on plutonium ran from 6% too small to 10% too large.", "The ground state's moments on plutonium are the spins alone, without the orbital moments that spin–orbit coupling brings. The real moments on plutonium, and their order, may be quite different, and in many such metals they vanish.", "DFT can miss strong correlation in the 5f bands of plutonium, so the real states at the Fermi level may be quite different.", "r²SCAN can give a metal moments that are too large, or that the real one lacks, and can choose the wrong order."], "values": {"plasma_frequency_eV": 3.13, "rms_fermi_velocity_1e5_m_per_s": 3.06, "resistivity_times_mean_free_path_1e-16_ohm_m2": 18.7, "lowest_plasma_frequency_eV": 0.97, "highest_plasma_frequency_eV": 4.8, "resistivity_times_mean_free_path_along_best_axis_1e-16_ohm_m2": 8.74, "resistivity_times_mean_free_path_along_worst_axis_1e-16_ohm_m2": 114}, "structure": {"cell": {"a": 3.878, "b": 10.697, "c": 6.007}, "sites": [["Pu", "4c", 0, 0.3032, 0.25], ["Ru", "4a", 0, 0, 0], ["Ga", "4c", 0, 0.579, 0.25], ["H", "8f", 0, 0.1608, 0.5472]], "relaxed_in": "r²SCAN", "starting_structure": "a calculated one from the Alexandria database"}, "ground_state": {"method": "r²SCAN", "program": "dft", "energy_above_hull_meV_per_atom": 0, "magnetic_order": "antiferromagnetic"}, "notes_on_the_results": {"notes": ["The plasma frequency is 4.80 eV along a, 2.33 along c and 0.97 along b, with a root mean square of 3.13. On their own k-mesh, these sums have 0.50 states per eV and atom at the Fermi level.", "The resistivity times λ is 8.74 × 10⁻¹⁶ Ω m² along a, 26.9 along c and 114 along b, with a harmonic mean of 18.7.", "The remaining notes are on the crystal's structure and ground state.", "Against the structure on which the magnetic orders were first compared, the lowest one's relaxation shifts atoms by up to 0.08 Å."]}, "run_times": {"this_property": ["r²SCAN single point with band energies, 8 runs (20 atoms, 352 k-points, spin-polarised): from 53 s (bands at 70 k-points) to 2.1 min (bands at 378 k-points) on 16 vCPUs, summing to 14 min.", "BoltzTraP2, band interpolation and Boltzmann transport, 4 runs (20 atoms, 26 bands): from 8 s (70 irreducible k-points) to 20 s (980 irreducible k-points) on 4 vCPUs (AMD EPYC), summing to 46 s.", "Together these used 3.7 vCPU-hours."]}}